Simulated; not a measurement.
{"formula": "SrSc2(SeO3)4", "space_group": "P-1", "property": "point defect", "of": {"defect": "Mn on Sc's site", "site": ["Sc", "1e", 0.5, 0.5, 0]}, "method": {"name": "r²SCAN supercell at one k-point, searched from several starting structures in PBEsol, relaxed in VASP, given its energies by single points in our DFT code, corrected for its size, and set against HSE06's band edges", "program": "VASP 6.6.1 for the supercells' structures, with our DFT code for their energies, our DFT code for the band edges and the permittivity, and pydefect 0.10.1 for the correction", "known_error": "Twenty-nine levels of Ti to Cu, nearly all in tetrahedral semiconductors, were 0.2 eV from measured ones on average, but both in gaps of over 3.5 eV were 0.8 too high; formation energies were 0.5 eV off for Schottky and Frenkel pairs, nearly all in halides, and a like calculation of neutral oxygen vacancies was 0.8 eV off. All those tests but the oxygen vacancies' had VASP's energies for the supercells, and not our DFT code's. The cells weren't relaxed again in our DFT code, which would usually change the energies only slightly. A capture's relaxation and emission peak are more sensitive to that."}, "notes": ["The remaining notes are on the crystal's structure and ground state.", "The gap in r²SCAN is typically 20 to 30% too narrow, by our tests."], "caution": "Some of these results are doubtful; see the notes after them.", "structure": {"cell": {"a": 5.323, "b": 7.026, "c": 7.769, "alpha": 85.86, "beta": 89.14, "gamma": 84.6}, "sites": [["Sr", "1a", 0, 0, 0], ["Sc", "1b", 0, 0, 0.5], ["Sc", "1e", 0.5, 0.5, 0], ["Se", "2i", 0.0111, 0.5472, 0.7337], ["Se", "2i", 0.478, 0.1924, 0.6921], ["O", "2i", 0.023, 0.7098, 0.5642], ["O", "2i", 0.1489, 0.6528, 0.8983], ["O", "2i", 0.2365, 0.9385, 0.2835], ["O", "2i", 0.2837, 0.0168, 0.6795], ["O", "2i", 0.3016, 0.4285, 0.2198], ["O", "2i", 0.4161, 0.2388, 0.9029]], "relaxed_in": "r²SCAN", "starting_structure": "a guess, made by putting other elements into another crystal's structure, and relaxing or resizing it with learned potentials"}, "values": {"host_band_gap_eV": 5.63, "stable_charges": [1, 0, -1], "further_charges_may_be_stable": true, "transition_levels": [{"charges": "+1/0", "above_valence_band_eV": 1.83, "below_conduction_band_eV": 3.8}, {"charges": "0/-1", "above_valence_band_eV": 2.87, "below_conduction_band_eV": 2.76}], "formation_energy_with_fermi_level_at_valence_band_top_eV": {"+4": -0.88, "+1": -1.66, "0": 0.17, "-1": 3.04}, "formation_energy_with_fermi_level_in_mid_gap_eV": 0.17, "growth_for_these_energies": {"favours_the_defect": "most", "chemical_potentials_from_elements_at_0_K_eV": {"Mn": -3.64, "Sc": -8.2}, "in_equilibrium_with": ["elemental Se", "solid Sc₂(SeO₃)₃ from the Materials Project", "solid MnO₂ from the Materials Project", "solid Mn(SeO₃)₂ from the Materials Project"]}, "unpaired_electrons": {"+1": 3, "0": 4, "-1": 5}, "capture_of_a_carrier": {"charge_before": -1, "captures": "hole", "zero_phonon_line_eV": 2.87, "relaxation_energy_eV": 1.39, "mean_phonon_energy_meV": 60, "huang_rhys_factor": 23.0, "classical_barrier_to_nonradiative_capture_eV": 0.39, "emission_peak_if_radiative_eV": 1.48, "emission_width_at_300_K_eV": 0.75}}, "ground_state": {"method": "r²SCAN", "program": "our DFT code", "energy_above_hull_meV_per_atom": 2, "magnetic_order": "none"}, "notes_on_the_results": {"notes": ["Charges from +4 to −2 were calculated, in a supercell of 76 atoms whose images lie 10.6 Å apart. There, at one mean-value k-point, away from Γ, VASP relaxed 42 defect structures with PBEsol, and then, with r²SCAN, the best at each charge that the defect held. A relaxation stops, often at its first step in the second functional, once it is predicted to gain under 4 meV more in the first or 8 meV in the second, and that gain is counted. One that runs out of steps may have up to 50 meV left. The size correction (after Kumagai and Oba) uses a static permittivity of 9 to 46 by axis. Of two sites it is on the one that is lowest at a charge of +4, by 0.20 eV in PBEsol. Its other charges were started only there, and on another site its levels may differ.", "Aligned by the mean electrostatic potential, HSE06's valence-band top lies 0.58 eV below r²SCAN's, and its conduction-band bottom 0.51 eV above r²SCAN's, whose gap is 4.54 eV with the supercell's settings. Unless it is said below, a deep level stays put while those edges move, so its depth changes by that edge's shift.", "The formation energies and levels are from single points in our DFT code with r²SCAN, at the same k-point, on the structures that VASP relaxed: the perfect cell's and the defect's at charges of +4, +1, 0, −1 and −2. The elements' energies are our DFT code's too, as the chemical potentials are. The structures, the spins, the orbitals that decide which states count and the relaxation that follows a capture are VASP's. So are r²SCAN's own gap and band edges above, and the energy by which the perfect crystal traps a carrier, which therefore compares only roughly with the energies here. Any other structure's energy is VASP's, plus the two codes' difference at the nearest of those charges.", "At a charge of −2 the electron has a wide orbital made of the band's own states, so that electron's energy is counted from the conduction-band bottom, and moves with it from r²SCAN to HSE06.", "At a charge of +1, with three unpaired electrons and 95% of the atoms' spin on one Mn, it has 6 O at 1.88 to 1.97 Å, where Sc had 6 O at 2.05 to 2.19 Å. At a charge of 0, with four unpaired electrons and 95% of the atoms' spin on one Mn, it has 6 O at 1.90 to 2.33 Å, where Sc had 6 O at 2.05 to 2.19 Å. At a charge of −1, with five unpaired electrons and 95% of the atoms' spin on one Mn, it has 6 O at 2.05 to 2.35 Å, where Sc had 6 O at 2.05 to 2.19 Å. At a charge of −2, with four unpaired electrons and 83% of the atoms' spin on one Mn, it has 6 O at 2.06 to 2.33 Å, where Sc had 6 O at 2.05 to 2.19 Å.", "These energies put the crystal 2 meV per atom above its competing phases of other formulas, which is within the functional's error, so it is taken as level with them, which narrows the chemical potentials' range or fixes them.", "At a charge of −1 the defect can capture a hole from the valence-band top, which frees 2.87 eV. The atoms then move, by 5.0 amu^½ Å in mass-weighted distance, and give 1.39 eV to phonons, so the emission peaks at 1.48 eV. Of that relaxation, 0.44 eV is the correction for the cell's size, mostly for the ions' polarisation beyond it. The motion and its forces are only those within the cell. By the forces that set off that motion, the phonons' mean energy is 60 meV, and so the Huang–Rhys factor is 23. That makes the band 0.68 eV wide at half its height in the cold, and 0.75 eV at 300 K. The two states' parabolas cross 0.39 eV up, which is the classical barrier to capture without light. Any error in HSE06's gap passes into these energies. Stiff modes rule the phonons' mean energy, so the Huang–Rhys factor is a lower bound. This isn't the light of a transition within Mn's own d or f shells, which wasn't calculated. The hole is taken from its band's edge, though by this method it first traps itself in this crystal, by 0.83 eV, which would lower the zero-phonon line by as much. In our tests in GaN, this method's emission peaks were 0.15 to 0.9 eV too low.", "At a charge of +4 and −2 at least one starting structure didn't settle, or rearranged the whole cell, and is left out. Where Mn has a partly filled d or f shell, its levels are less sure, since r²SCAN misplaces such a shell. At a charge of +4 a state with four unpaired electrons lay lowest in PBEsol, but had some of its charge in a band. So the one that was kept, with no unpaired electrons, may be an excited state, and that charge more stable than it seems.", "At a charge of −2, but for the move of the conduction-band bottom to HSE06's, electrons are bound hardly more deeply than in the perfect crystal, if at all, and may lie on the host. So that charge isn't counted. Whether a charge more negative than −1 is stable isn't known, since that turns on an energy that this method can't give.", "These numbers aren't settled, and are only for information. With the Fermi level at the valence-band top, the formation energy came out at 8.48 eV at a charge of −2. Counted from the valence-band top, the runs put the level (−1/−2) at 5.44 eV.", "O₂ is taken as no richer than at 1000 K and 1 bar, and all else is at 0 K. With the Fermi level less than 1.66 eV above the valence-band top, or less than 2.59 eV below the conduction-band bottom, its energy is below zero, so it would form until it had pushed the Fermi level back.", "Only the nearest neighbours are listed, so longer bonds may be left out. HSE06 often makes so wide a gap too narrow, by a few tenths of an eV or, in the widest, by over 2 eV, so levels may lie further from one edge or both than is given, and one just inside the true gap may be missed. The edges' error also passes into the formation energies of charged states, and of those with a shallow or localised carrier."]}, "run_times": {"this_property": ["Our DFT code, r²SCAN single point (19 atoms, 36 k-points): 10 s on 4 vCPUs (Intel Xeon).", "Our DFT code, HSE06 single point with band energies (19 atoms, 24 k-points, bands at 4 k-points): 1.9 min on 16 vCPUs (AMD EPYC).", "Our DFT code, r²SCAN single point with band energies (19 atoms, 64 k-points, bands at 4 k-points): 9 s on 16 vCPUs (AMD EPYC).", "Our DFT code, r²SCAN DFPT Γ-point phonons, permittivity and Born charges with their ground state (19 atoms, 36 k-points, further k-points of its own for the field's response): 46 s on 16 vCPUs (AMD EPYC).", "pydefect, finite-size charge corrections, 42 runs: 2 to 5 s each on 4 vCPUs, summing to 2.1 min.", "Our DFT code, r²SCAN single point, 6 runs (76 atoms, 1 k-point): from 1.7 min to 4.2 min (spin-polarised, charged cell) on 4 vCPUs (Intel Xeon), summing to 18 min.", "Its runs, timed or not, include those on the perfect crystal, and any on an element, but not those behind its hull of competing phases."]}}